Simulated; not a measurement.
{"formula": "Rb2C2O4", "space_group": "Pbam", "property": "surface energy and band edges", "of": {"face": "(1 1 1)", "termination": "O, with Rb at 0.20 Å beneath it as cut"}, "method": {"name": "r²SCAN on a slab, with HSE06 for the band edges that are marked so", "program": "dft", "known_error": "In our tests on ten faces, ionisation energies were on average 0.4 eV off in HSE06 and 0.8 in r²SCAN, and up to 1.1 and 1.7 too low (MgO), and seven faces' affinities 0.3 and 0.4 eV off on average, and up to 0.9 and 1.2; the surface energy is untested."}, "notes": ["The band edges are the crystal's own, and leave out the face's states in the gap.", "The cut breaks 18.8 Rb–O (2.95 to 3.01 Å) bonds per nm², for the two new faces together.", "The slab is bare and stoichiometric. A learned potential (PET-OMat) chose its cut and starting positions, from which r²SCAN relaxed it, with its middle held. A reconstruction may have been missed.", "The remaining notes are on the crystal's structure and ground state.", "The gap in r²SCAN is typically 20 to 30% too narrow, by our tests."], "caution": "Some of these results are doubtful; see the notes after them.", "values": {"surface_energy_J_per_m2": 0.23, "ionisation_energy_eV": 5.27, "electron_affinity_eV": 1.85, "ionisation_energy_hse06_eV": 6.12, "electron_affinity_hse06_eV": 1.43, "gap_at_face_eV": 3.08, "filled_surface_states_above_valence_top_eV": 0.33, "tensile_surface_stress_averaged_over_directions_N_per_m": 0.0, "outer_atoms_move_out_from_slab_middle_A": {"O": -0.37}}, "structure": {"cell": {"a": 6.307, "b": 11.304, "c": 3.601}, "sites": [["Rb", "4g", 0.0957, 0.1514, 0], ["C", "4h", 0.0682, 0.4411, 0.5], ["O", "4h", 0.0325, 0.6549, 0.5], ["O", "4h", 0.2338, 0.9524, 0.5]], "relaxed_in": "r²SCAN", "starting_structure": "a calculated one from the Materials Project", "slab": {"atoms": 96, "thickness_A": 18.1, "surface_cell": {"a": 7.26, "b": 11.86, "gamma": 81.3}}}, "ground_state": {"method": "r²SCAN", "program": "dft", "energy_above_hull_meV_per_atom": 29, "magnetic_order": "none"}, "notes_on_the_results": {"notes": ["Relaxing moves O atoms by up to 1.4 Å, so the values are of a face that has rearranged, and may no longer end as it was cut."]}, "run_times": {"this_property": ["The learned potential PET-OMat, first guess at the structure, which DFT may not use (16 atoms): 8 s on 4 vCPUs (Intel Xeon).", "The learned potential PET-OMat, screening and relaxations of candidate slabs, 3 runs (at most 128 atoms): from 40 s (1 face) to 12 min (12 faces) on 16 vCPUs (AMD EPYC), summing to 16 min.", "r²SCAN relaxation in a fixed cell, 5 runs (cell with vacuum): from 11 s (32 atoms, 15 k-points, 2 steps) to 59 s (96 atoms, 6 k-points, 5 steps) on 16 vCPUs (AMD EPYC), summing to 3.0 min.", "r²SCAN relaxation in a fixed cell (16 atoms, 15 k-points, cell with vacuum, 5 steps): 16 s on 4 vCPUs (AMD EPYC).", "r²SCAN single point, 5 runs (cell with vacuum): from 14 s (64 atoms, 4 k-points) to 43 s (96 atoms, 8 k-points) on 16 vCPUs (AMD EPYC), summing to 2.4 min.", "r²SCAN single point, 7 runs: from 9 s (16 atoms, 8 k-points, cell with vacuum) to 28 s (32 atoms, 24 k-points, cell with vacuum) on 4 vCPUs (AMD EPYC), summing to 1.8 min.", "r²SCAN single point with band energies, 3 runs (cell with vacuum): from 23 s (32 atoms, 24 k-points, bands at 26 k-points) to 73 s (96 atoms, 8 k-points, bands at 14 k-points) on 16 vCPUs (AMD EPYC), summing to 2.7 min.", "r²SCAN single point with band energies, 2 runs (16 atoms, 30 k-points, bands at 1 k-point): 7 s each on 4 vCPUs (AMD EPYC).", "HSE06 single point with band energies (16 atoms, 30 k-points, bands at 3 k-points): 16 s on 16 vCPUs (AMD EPYC).", "HSE06 single point, 3 runs (cell with vacuum): from 14 s (16 atoms, 8 k-points) to 81 s (64 atoms, 4 k-points) on 16 vCPUs (AMD EPYC), summing to 2.4 min.", "Together these used 7.4 vCPU-hours.", "These runs were for 3 cuts of its faces together."]}}